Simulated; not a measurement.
{"formula": "SrAgTe2Se4", "space_group": "I-42m", "property": "electric field gradients and quadrupole couplings", "method": {"name": "r²SCAN+rVV10", "program": "dft", "known_error": "In our tests on 74 crystals, 83 quadrupole couplings of various elements lay typically 10% from the measured ones, and within 25% four times in five, though small ones can be far off."}, "notes": ["The gradients are for atoms at rest. Vzz is the tensor's principal value of largest size. A coupling is the size of eQVzz/h, for the isotope's tabulated quadrupole moment Q (Stone, IAEA, INDC(NDS)-0833, 2021).", "Spin–orbit coupling is left out, which can move the gradients at and beside Te. In our tests it moved some heavy elements' by next to nothing, and Bi's in Bi₂Se₃ by over half."], "caution": "Some of these results are doubtful; see the notes after them.", "structure": {"cell": {"a": 7.566, "c": 7.475}, "sites": [["Ag", "2a", 0, 0, 0], ["Sr", "2b", 0, 0, 0.5], ["Te", "4d", 0, 0.5, 0.25], ["Se", "8i", 0.2118, 0.2118, 0.1855]], "relaxed_in": "r²SCAN+rVV10", "starting_structure": "a calculated one from the Alexandria database"}, "values": {"sites": {"Ag": {"Vzz_1e21_V_per_m2": 2.12, "asymmetry": 0.0}, "Sr": {"Vzz_1e21_V_per_m2": -1.6, "asymmetry": 0.0, "Vzz_axis": "along c", "isotope": "87Sr", "quadrupole_coupling_size_MHz": 11.8, "highest_NQR_line_MHz": 1.96}, "Te": {"Vzz_1e21_V_per_m2": -57.8, "asymmetry": 0.0}, "Se": {"Vzz_1e21_V_per_m2": 37.3, "asymmetry": 0.33}}}, "ground_state": {"method": "r²SCAN+rVV10", "program": "dft", "energy_above_hull_meV_per_atom": 87, "magnetic_order": "none"}, "notes_on_the_results": {"notes": ["At Ag, Te and Se, a coarser mesh of k-points may change the gradient by up to a quarter, or by 0.04 × 10²¹ V/m² where it is small."]}, "run_times": {"this_property": ["r²SCAN+rVV10 single point with electric field gradients, 2 runs (8 atoms): 17 s (864 k-points) and 25 s (1,944 k-points) on 16 vCPUs (AMD EPYC)."]}}